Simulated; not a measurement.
{"formula": "Mg8Ir2Cu", "space_group": "C2/m", "property": "orbital make-up of the electronic states", "method": {"name": "r²SCAN, with Löwdin's projections of the states", "program": "our DFT code", "known_error": "In our tests on 61 crystals, our DFT code and VASP agreed within 0.05 eV on a centre and 1 point on a share nine times in ten, but another choice of orbitals often changes a share by 10 to 60% of itself, and typically moves a centre by 0.1 eV, or by 0.3 for an early metal's d and 0.7 for a metal's p."}, "notes": ["Our DFT code projects the states on free atoms' orbitals, made orthogonal by Löwdin's method, and our own script averages over energy, so counts and shares are approximate.", "A shell's centre is the mean energy of the middle 80% of its filled states, over all its element's atoms, and its marks are the means around their 10% and 90% points. Its count includes its share of the bonds, so a formally empty shell has one too.", "Energies are from the Fermi level, and states are counted down to −12 eV. A shell may have gaps between its marks, so its centre is a mean and needn't be a level. Weight in a distant band can pull a mark far out, and the centre too.", "Densities of states are of both spins, and are converged to about 5%, except beside narrow peaks and in dips. Those at the Fermi level are averaged over about 0.1 eV, so beside a steep edge they take in its tail.", "These states are calculated without spin–orbit coupling, which would split Ir 5d."], "caution": "Some of these results are doubtful; see the notes after them.", "values": {"filled_shells": {"Ir 5d": {"electrons_per_atom": 8.8, "centre_eV": -2.22, "lower_mark_eV": -3.4, "upper_mark_eV": -1.2}, "Cu 3d": {"electrons_per_atom": 9.9, "centre_eV": -3.03, "lower_mark_eV": -3.4, "upper_mark_eV": -2.6}}, "states_at_the_fermi_level_per_eV_per_atom": 0.34, "mean_states_per_eV_per_atom_in_ranges_from_the_fermi_level": {"−1.5 to 0 eV": 0.43, "−0.3 to 0 eV": 0.41, "0 to 0.3 eV": 0.3, "0 to 1.5 eV": 0.31}, "shares_at_the_fermi_level_percent": {"Ir 5d": 19, "Cu 3d": 1, "the rest": 79}, "states_at_the_fermi_level_per_eV_per_atom_of_its_element": {"Ir 5d": 0.36, "Cu 3d": 0.051}}, "structure": {"cell": {"a": 14.52, "b": 4.467, "c": 6.542, "beta": 112.86}, "sites": [["Mg", "4i", 0.1221, 0, 0.4361], ["Mg", "4i", 0.1678, 0, 0.913], ["Mg", "4i", 0.3262, 0, 0.7694], ["Mg", "4i", 0.4754, 0, 0.2622], ["Ir", "4i", 0.3048, 0, 0.3372], ["Cu", "2a", 0, 0, 0]], "relaxed_in": "r²SCAN", "starting_structure": "a calculated one from the Alexandria database"}, "ground_state": {"method": "r²SCAN", "program": "our DFT code", "energy_above_hull_meV_per_atom": 71, "magnetic_order": "none"}, "notes_on_the_results": {"notes": ["Within 1.5 eV of the Fermi level the density of states, per eV and atom and averaged over about 0.1 eV, is highest (0.76) at the lower end of that range. Within 1.5 eV of the Fermi level it is lowest (0.25) at +1.40 eV.", "The rest of the states lies in shells that aren't named, such as most elements' outer s, or in no orbital, as between the atoms. At the Fermi level it is so large that the named shells are a poor description. Most metals' empty p shells aren't projected on, so their neighbours' counts and shares take in part of that weight."]}, "run_times": {"this_property": ["Our DFT code, r²SCAN single point with density of states (11 atoms, 486 k-points, 2,816-point k-mesh for the density of states): 52 s on 16 vCPUs (AMD EPYC)."]}}